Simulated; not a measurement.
{"formula": "Ba5Nb4O15", "space_group": "P-3m1", "property": "Seebeck coefficient against doping and temperature", "of": {"carriers": "electrons"}, "method": {"name": "Boltzmann equation at a constant relaxation time, on r²SCAN's bands with spin–orbit coupling", "program": "The DFT code and BoltzTraP2 26.3.1", "known_error": "In our only tests with gaps over 1 eV in r²SCAN, on three oxides and TiCoSb, whose gaps reach 2.2 eV, it fell short of all 14 measured coefficients, typically by a third. Our checks add no k-points between the lines that a note describes, so a value can occasionally be off by several times what they show, above all where many bands cross near an edge, as in a supercell."}, "notes": ["Each mass is that of one parabolic band with as many electrons and the same conductivity or Seebeck coefficient.", "While one sign of carrier conducts, the coefficient depends on how the relaxation time changes with energy, and not on its length. The second set of values has scattering in proportion to the density of states, which in doped crystals missed measurements by more, nearly always falling short, and sometimes had the wrong sign.", "Doping only moves the Fermi level in the static crystal's bands, which is crude at 10²¹ per cm³. Phonon drag and polarons are left out, and whether the crystal can be so doped or so heated isn't calculated.", "The remaining notes are on the crystal's structure and ground state.", "In a wide-gap oxide of Ti, V, Nb, Ta, Mo or W, the gap in r²SCAN is typically 0 to 15% below the measured edge of absorption, by our tests."], "caution": "Some of these results are doubtful; see the notes after them.", "structure": {"cell": {"a": 5.812, "c": 11.82}, "sites": [["Ba", "1a", 0, 0, 0], ["Ba", "2d", "1/3", "2/3", 0.2084], ["Ba", "2d", "1/3", "2/3", 0.5708], ["Nb", "2c", 0, 0, 0.3169], ["Nb", "2d", "1/3", "2/3", 0.8949], ["O", "3e", 0.5, 0, 0], ["O", "6i", 0.1634, 0.8366, 0.387], ["O", "6i", 0.1697, 0.8303, 0.8082]], "relaxed_in": "r²SCAN", "starting_structure": "a measured one from the Crystallography Open Database"}, "values": {"net_doping_per_cm3": [1e+18, 1e+19, 1e+20, 1e+21], "seebeck_coefficient_microvolt_per_K": {"300 K": [-569, -374, -201, -111], "600 K": [-722, -524, -333, -166], "900 K": [-781, -583, -386, -198]}, "seebeck_coefficient_with_scattering_by_density_of_states_microvolt_per_K": {"300 K": [-486, -290, -116, -49], "600 K": [-619, -422, -235, -120], "900 K": [-716, -519, -327, -178]}, "seebeck_coefficient_by_axis_microvolt_per_K": {"a": {"300 K": [-572, -376, -202, -112], "600 K": [-723, -525, -334, -166], "900 K": [-782, -584, -387, -198]}, "c": {"300 K": [-472, -274, -85, -41], "600 K": [-583, -385, -195, -63], "900 K": [-652, -454, -259, -91]}}, "conductivity_over_relaxation_time_1e18_per_ohm_m_s": {"300 K": [0.015, 0.15, 1.4, 12], "600 K": [0.013, 0.13, 1.3, 12], "900 K": [0.012, 0.12, 1.2, 12]}, "conductivity_over_relaxation_time_by_axis_1e18_per_ohm_m_s": {"a": {"300 K": [0.022, 0.22, 2.0, 19], "600 K": [0.019, 0.19, 1.9, 18], "900 K": [0.018, 0.18, 1.8, 18]}, "c": {"300 K": [0.0011, 0.011, 0.064, 0.13], "600 K": [0.00036, 0.0035, 0.029, 0.11], "900 K": [0.00018, 0.0018, 0.016, 0.089]}}, "fermi_level_above_the_conduction_band_bottom_eV": {"300 K": [-0.11, -0.04, 0.02, 0.14], "600 K": [-0.28, -0.16, -0.04, 0.12], "900 K": [-0.49, -0.31, -0.13, 0.08]}, "conductivity_mass_in_electron_masses": {"300 K": [1.8, 1.9, 2.1, 2.3], "600 K": [2.2, 2.2, 2.2, 2.3], "900 K": [2.3, 2.3, 2.3, 2.4]}, "seebeck_mass_in_electron_masses": {"300 K": [1.8, 1.8, 2.1, 4.1], "600 K": [2.9, 2.9, 3.1, 3.5], "900 K": [3.1, 3.1, 3.1, 3.1]}, "highest_power_factor_over_relaxation_time_1e10_W_per_m_K2_s": {"300 K": 15, "600 K": 34, "900 K": 46}, "doping_at_that_power_factor_per_cm3": {"300 K": 1e+21, "600 K": 1e+21, "900 K": 1e+21}, "seebeck_coefficient_at_that_power_factor_microvolt_per_K": {"300 K": -111, "600 K": -166, "900 K": -198}, "gap_of_these_bands_eV": 3.19}, "ground_state": {"method": "r²SCAN", "program": "dft", "energy_above_hull_meV_per_atom": 0, "magnetic_order": "none"}, "notes_on_the_results": {"notes": ["The bands have a gap of 3.19 eV, against a gap of 3.21 eV without spin–orbit coupling.", "Within 0.3 eV of their bottom, the conduction bands have minima at Γ (one valley), at A (one valley, 0.10 eV higher) and at A (one valley, 0.17 eV higher). Valleys with a barrier of under 15 meV between them count as one. Where two bands cross, the interpolation can make the crossing look like a valley.", "The sums count the calculated bands' states within 1.2 eV of the band edges, with BoltzTraP2's limit on the Fermi function's argument (fd._FD_XMAX) set to 60. For the second set, our script finds the mean squared velocity at each energy in bins of 0.005 meV, on up to eight randomly shifted k-meshes.", "BoltzTraP2 interpolated the bands from 116 k-points that symmetry leaves distinct, and misses further points near the edges by about 3 meV. The crystal's lattice planes lie up to 11.8 Å apart, so each k-point near a band edge was put on a line of 16 across the zone, at right angles to those planes. As a check, the sums were repeated with lines of half as many, and with a Fourier series that is smoother from one line to the next, each time with other random shifts. That changes the given tables of Seebeck coefficients and conductivities by 4% or less, with a coefficient's size taken as at least 86 μV/K and at most 500.", "The values without an axis are for grains of all orientations side by side. It can conduct under 5% as well along c as it does at best, so the coefficient there is of little use.", "The highest power factor is sought among the dopings of 10¹⁷ to 10²¹ per cm³ that give the coefficient the carriers' own sign, and leave the Fermi level within 0.5 eV of the gap. At 300, 600 and 900 K it is still rising at one of those limits."]}, "run_times": {"this_property": ["r²SCAN+SOC single point with band energies, 3 runs (24 atoms, 36 k-points): from 23 s (bands at 28 k-points) to 80 s (bands at 84 k-points) on 16 vCPUs, summing to 2.2 min.", "BoltzTraP2, band interpolation and Boltzmann transport, 3 runs (24 atoms, 23 bands): from 32 s (60 irreducible k-points) to 37 s (116 irreducible k-points) on 4 vCPUs (AMD EPYC), summing to 1.7 min.", "BoltzTraP2, band interpolation and search for valleys (24 atoms, 23 bands, 38 irreducible k-points): 3 s on 4 vCPUs (AMD EPYC).", "Together these used 42 vCPU-minutes."]}}